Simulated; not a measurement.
{"formula": "SrZr(PO4)2", "space_group": "P-3m1", "property": "refractive index and optical absorption", "method": {"name": "r²SCAN by independent particles, moved to HSE06's gap, without excitons, local fields, phonons or spin–orbit coupling", "program": "dft", "known_error": "In our tests on 54 crystals with direct gaps over 1.2 eV, it missed the refractive index measured below the gap by 3% on average, while Abbe numbers were about a quarter too high, and absorption near the edge was often only half the measured."}, "notes": ["The remaining notes are on the crystal's structure and ground state.", "The gap in r²SCAN is typically 20 to 30% too narrow, by our tests."], "structure": {"cell": {"a": 5.246, "c": 7.074}, "sites": [["Sr", "1a", 0, 0, 0], ["Zr", "1b", 0, 0, 0.5], ["P", "2d", "1/3", "2/3", 0.2337], ["O", "2d", "1/3", "2/3", 0.0218], ["O", "6i", 0.1748, 0.8252, 0.3134]], "relaxed_in": "r²SCAN", "starting_structure": "a calculated one from the Alexandria database"}, "values": {"refractive_index_at_long_wavelengths": 1.69, "electronic_permittivity": 2.85, "refractive_index_at_589_nm": 1.71, "refractive_index_at_589_nm_by_polarisation": {"across c": 1.69, "along c": 1.73}, "birefringence_at_long_wavelengths": 0.038, "birefringence_at_589_nm": 0.039, "abbe_number": 49, "onset_of_direct_absorption_at_1_per_μm_eV": 5.54, "onset_above_band_gap_eV": 0.12, "onset_of_direct_absorption_at_10_per_μm_eV": 6.05, "direct_absorption_at_589_nm_per_μm": 0, "efficiency_of_an_ideal_solar_cell_0.5_μm_thick_by_direct_absorption_percent": 0.0}, "ground_state": {"method": "r²SCAN", "program": "dft", "energy_above_hull_meV_per_atom": 30, "magnetic_order": "none"}, "notes_on_the_results": {"notes": ["Every transition is moved up by 1.13 eV, which makes the least direct gap 5.53 eV, as in HSE06. The band gap in HSE06 is 5.42 eV, and without phonons nothing is absorbed between the two.", "The transition across r²SCAN's least direct gap, at Γ, is allowed: its Kane energy 2|p|²/m is 1.47 eV, as a mean over polarisations (2.2 across c and 0.00 along c). That is summed over the 2 transitions within about 0.03 eV of the lowest.", "Some polarisation reaches 1 per μm at 5.53 eV, and at 5.87 eV all of them do, a spread of 0.34 eV. By axis, it is first reached at 5.53 eV across c and 5.87 eV along c.", "Up to 13 eV, the mean ε₂, smoothed by 0.1 eV, has peaks of 2.4 at 6.9 eV, 2.3 at 9.0 eV, 2.4 at 10.2 eV and 2.7 at 10.9 eV.", "The onsets share the error of HSE06's gap. In our tests on crystals other than halides to which it gave 4 to 6 eV, HSE06 missed 14 measured band gaps by 0.4 eV on average, nearly always too narrow, and 28 edges of absorption by as much, either way.", "The remaining notes are on the crystal's structure and ground state.", "Another structure of this formula, one from the Materials Project in space group P-1, lies 25 meV per atom below the crystal."]}, "run_times": {"this_property": ["HSE06 single point with band energies (12 atoms, 36 k-points, bands at 3 k-points): 7 s on 16 vCPUs (AMD EPYC).", "r²SCAN single point with independent-particle optics (12 atoms, 108 k-points, 87 bands, k·p interpolation between the k-points): 63 s on 4 vCPUs (Intel Xeon).", "r²SCAN single point with independent-particle optics (12 atoms, 108 k-points, 1 k-point for the optics, 32 empty bands): 19 s on 4 vCPUs (Intel Xeon).", "Together these used 7.3 vCPU-minutes."]}}